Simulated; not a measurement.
{"property": "how strain changes a hop's barrier", "host": "bixbyite Sc2O3", "formula": "Sc2O3", "defect": "an interstitial F", "symbol": "F_i", "method": "Plane-wave PAW DFT, in a supercell of 160 sites with one k-point away from Γ, Gaussian smearing of 0.01 eV and no symmetry, at 0 K and without vibrations, dispersion or spin–orbit coupling. The starts are the lowest form and the highest saddle of the lowest path for long-range travel that a search with elastic bands had found in r²SCAN, without strain and with an older build. r²SCAN relaxed the atoms to 0.005 eV/Å without strain, and to 0.01 at each strain of the series. The saddle, to twice those forces, came from a minimum-mode search that tested its curvature and order once but not its ends, and was mostly followed by relaxations across that mode and our own Newton steps along it. HSE06 and PBEsol each moved the atoms again, without strain. Each method has its own lattice and elastic constants, and its cutoff's middle is 570 eV in r²SCAN, 510 eV in HSE06 and 510 eV in PBEsol. Each relaxed cell was searched for lower electronic states. A strained one starts from the unstrained structure and magnetic order, so another form may come lower under strain. Dipoles come from the stress less the perfect supercell's, averaged over the defect's own symmetry. Charged formation energies have Kumagai and Oba's correction, with r²SCAN's static permittivity and its slope in the strain. Their dipoles take the band edge's own slope, in place of the program's estimated offset. A barrier is a plain difference of energies.", "known_error": "This kind missed its check against measurements. The main methods missed five measured migration volumes, all small, by 93% of their mean size on average. Only one was in a host with a gap, germanium, where r²SCAN has the right sign but over twice the size. No saddle's anisotropy was checked. A migration volume can depend on the supercell's size, mostly in oxides and Ge. In r²SCAN a larger supercell changed 13 of 77 migration volumes by over 10% and 0.5 Å³, with a median of 19% among those. Ten of them were among the 32 in oxides, and two among the five in Ge.", "definitions": "Strain and stress are positive in tension. The conventional cell's a lies along x and its b in the plane of x and y, and tensors are listed as xx, yy, zz, yz, xz and xy. The elastic dipole is minus the formation energy's slope in the strain, with the atoms' chemical potentials fixed. The relaxation volume is that energy's slope in the pressure, where 1 Å³ is 6.24 meV/GPa. It's the crystal's change of volume at a fixed number of sites. An atom's listed neighbours are only its nearest, and may leave out bonds that are over about a tenth longer. A charged defect's values depend on where its electrons go, and have the Fermi level tied to the valence band's top unless they name the conduction band. Where a strain splits either edge, dipoles and slopes take its mean. The barrier is the saddle's energy over the lowest form's, which needn't lie beside it, and leaves out the defect's formation. The migration dipole is the saddle's less the mean over the lowest form's orientations, and a positive migration volume means that pressure raises the barrier. Under biaxial strain the crystal is a film on the named plane with a free face, and under uniaxial stress a bar along the named direction with free sides, both by linear elasticity. Slopes are for the printed orientation under each equivalent plane or direction. The series takes at each sign the one that lowers the energy most, as if the defect could turn, and does so for the form and the saddle separately, so it gives the easiest copy of this hop, which needn't be enough for long-range travel. The barrier's slopes hold only while a strain splits the lowest form's orientations by less than kT.", "notes": ["This charge needn't be the stable one at a given Fermi level."], "host_crystal": {"space_group": "Ia-3", "a_b_c_Å": {"r²SCAN": [9.834, 9.834, 9.834], "HSE06": [9.825, 9.825, 9.825], "PBEsol": [9.788, 9.788, 9.788]}, "volume_per_atom_Å3": {"r²SCAN": 11.89, "HSE06": 11.85, "PBEsol": 11.72}, "bulk_modulus_GPa": {"r²SCAN": 182, "HSE06": 182, "PBEsol": 179}, "elastic_constants_in_r²SCAN_GPa": {"C11": 288, "C12": 129, "C44": 93}, "band_gap_eV": {"r²SCAN": 4.44, "HSE06": 5.71, "PBEsol": 3.86}, "gap_under_pressure_meV_per_GPa": {"r²SCAN": 8.3, "HSE06": 8.1, "PBEsol": 6.1}}, "lowest_form": {"charge": -1, "net_spin_μB": 0, "structure_in_r²SCAN": {"point_group_within_0.1_Å": "3", "in_words": "One F lies between the sites, with 4 Sc at 2.17 to 2.24 Å and 6 O at 2.38 to 2.46 Å.", "nearest_atoms_Å": ["F 0.00 0.00 0.00", "Sc 1.01 -1.32 -1.39", "Sc -1.32 1.39 -1.01", "Sc 1.39 1.01 1.32", "Sc -1.29 -1.29 1.29", "O 2.32 -0.54 0.07", "O -0.54 -0.07 -2.32", "O -0.07 2.32 0.54", "O 0.04 -2.46 0.08", "O -2.46 -0.08 -0.04", "O -0.08 0.04 2.46"]}, "Bader_charges_and_volumes_in_r²SCAN": "F -0.81 e and 9.8 Å³; the perfect host's O -1.40 e and 14.1 Å³; the perfect host's Sc +2.10 e and 8.6 Å³", "elastic_dipole_eV": {"r²SCAN": [7.5, 7.5, 7.5, 1.3, 1.3, -1.3], "HSE06": [7.7, 7.7, 7.7, 1.2, 1.2, -1.2], "PBEsol": [7.3, 7.3, 7.3, 1.2, 1.2, -1.2]}, "relaxation_volume_Å3": {"r²SCAN": 6.6, "HSE06": 6.8, "PBEsol": 6.5}, "relaxation_volume_with_the_Fermi_level_at_the_conduction_band_Å3": {"r²SCAN": 5.3, "HSE06": 5.5, "PBEsol": 5.5}}, "saddle": {"charge": -1, "net_spin_μB": 0, "structure_in_r²SCAN": {"point_group_within_0.1_Å": "2", "in_words": "One F lies between the sites, with 1 Sc at 2.03 Å, 6 O at 2.22 to 2.42 Å and 4 Sc at 2.35 to 2.42 Å.", "nearest_atoms_Å": ["F 0.00 0.00 0.00", "Sc 0.00 2.03 0.00", "O -1.02 -1.59 1.16", "O 1.02 -1.59 -1.16", "O 1.64 0.96 1.26", "O -1.64 0.96 -1.26", "Sc -0.06 -0.12 -2.34", "Sc 0.06 -0.12 2.35", "Sc -2.39 -0.12 0.34", "O -1.28 1.31 1.58", "Sc 2.39 -0.12 -0.34", "O 1.29 1.31 -1.58"]}, "Bader_charges_and_volumes_in_r²SCAN": "F -0.80 e and 9.0 Å³", "elastic_dipole_eV": {"r²SCAN": [6.9, 13.6, 6.2, 0.0, -0.2, 0.0], "HSE06": [7.1, 13.7, 6.5, 0.0, -0.3, 0.0], "PBEsol": [6.8, 13.1, 6.1, 0.0, -0.3, 0.0]}, "relaxation_volume_Å3": {"r²SCAN": 7.8, "HSE06": 8.0, "PBEsol": 7.7}, "relaxation_volume_with_the_Fermi_level_at_the_conduction_band_Å3": {"r²SCAN": 6.5, "HSE06": 6.7, "PBEsol": 6.8}}, "hop": {"largest_moves_between_its_ends": "F by (-2.2, 0.0, -2.1) Å, O by (-2.0, -0.5, 0.1) Å and O by (-2.0, 0.5, 0.1) Å", "barrier_eV": {"r²SCAN": 2.08, "HSE06": 2.11, "PBEsol": 1.96}, "migration_dipole_eV": {"r²SCAN": [-0.6, 6.1, -1.3, 0.0, -0.2, 0.0], "HSE06": [-0.6, 6.0, -1.2, 0.0, -0.3, 0.0], "PBEsol": [-0.5, 5.8, -1.2, 0.0, -0.3, 0.0]}, "migration_volume_Å3": {"r²SCAN": 1.2, "HSE06": 1.2, "PBEsol": 1.2}, "slopes_of_the_barrier": {"meV_per_%_of_biaxial_strain": {"(0 0 1)": {"r²SCAN": -67, "HSE06": -64, "PBEsol": -63}, "(0 1 0)": {"r²SCAN": 74, "HSE06": 70, "PBEsol": 70}, "(1 0 0)": {"r²SCAN": -53, "HSE06": -53, "PBEsol": -51}}, "meV_per_%_of_strain_under_uniaxial_stress": {"[1 1 0], [1 -1 0]": {"r²SCAN": -25, "HSE06": -24, "PBEsol": -24}, "[1 0 -1]": {"r²SCAN": 25, "HSE06": 23, "PBEsol": 23}, "[1 0 1]": {"r²SCAN": 31, "HSE06": 31, "PBEsol": 30}, "[0 1 -1], [0 1 1]": {"r²SCAN": -20, "HSE06": -20, "PBEsol": -19}}}, "classical_rates_with_an_assumed_prefactor_of_1e13_per_s": {"at_400_°C": {"log10_of_hops_per_s": {"r²SCAN": -2.6, "HSE06": -2.8, "PBEsol": -1.7}, "factor_at_1_GPa_of_pressure": {"r²SCAN": 0.88, "HSE06": 0.88, "PBEsol": 0.88}, "range_of_the_methods_in_decades": 1.1}}}, "agreement_of_the_methods": "Each of the defect's volumes and slopes has 3 methods. Of the 12 that aren't close to zero, they agree on every sign, and their range is a median 5% of the largest size.", "series_in_r²SCAN": {"hydrostatic_pressure": {"volume_change_%": [-1.5, 0.0, 1.5], "pressure_GPa": [2.83, 0.0, -2.64], "lowest_form": {"mean_distance_from_F_to_its_4_nearest_Sc_Å": [2.176, 2.186, 2.197]}, "saddle": {"mean_distance_from_F_to_its_1_nearest_Sc_Å": [2.029, 2.033, 2.037]}, "barrier_eV": [2.099, 2.079, 2.058]}, "biaxial_strain_on_(0 0 1)_unless_another_is_named": {"strain_%": [-2.0, -1.0, 0.0, 1.0, 2.0], "stress_GPa": [-6.42, -3.11, 0.0, 2.92, 5.64], "volume_change_per_unit_strain": 1.1, "lowest_form": {"mean_distance_from_F_to_its_4_nearest_Sc_Å": [2.171, 2.179, 2.186, 2.194, 2.202]}, "saddle": {"plane": ["(0 1 0)", "(0 1 0)", null, "(0 0 1)", "(0 0 1)"], "mean_distance_from_F_to_its_1_nearest_Sc_Å": [2.059, 2.046, 2.033, 2.044, 2.056]}, "barrier_eV": [1.871, 1.989, 2.079, 1.997, 1.887]}, "uniaxial_stress_along_[1 1 0]_unless_another_is_named": {"strain_%": [-1.0, 0.0, 1.0], "stress_GPa": [-2.34, 0.0, 2.25], "volume_change_per_unit_strain": 0.42, "lowest_form": {"direction": ["[1 1 0]", null, "[1 -1 0]"], "mean_distance_from_F_to_its_4_nearest_Sc_Å": [2.184, 2.186, 2.19]}, "saddle": {"direction": ["[1 0 1]", null, "[1 1 0]"], "mean_distance_from_F_to_its_1_nearest_Sc_Å": [2.04, 2.033, 2.038]}, "barrier_eV": [2.063, 2.079, 2.068]}}, "run_times": ["r²SCAN relaxation and search for lower states of the perfect supercell, in the DFT code (160 atoms): 311 s on 8 vCPUs (AMD EPYC).", "r²SCAN relaxation and search for lower states, in the DFT code (161 atoms): 300 s on 8 vCPUs (AMD EPYC).", "r²SCAN relaxations and searches for lower states under strain of the perfect supercell, in the DFT code, 6 runs (160 atoms): 551 to 1,122 s each on 8 vCPUs (AMD EPYC).", "r²SCAN relaxations and searches for lower states under strain, in the DFT code (161 atoms): 2,569 s on 8 vCPUs (AMD EPYC).", "r²SCAN saddle search and search for lower states, in the DFT code (161 atoms): 1,015 s on 8 vCPUs (AMD EPYC).", "r²SCAN saddle searches and searches for lower states under strain, in the DFT code (161 atoms): 2,807 s on 8 vCPUs (AMD EPYC).", "HSE06 relaxation and search for lower states of the perfect supercell, in the DFT code (160 atoms): 33 s on one H200.", "HSE06 relaxation and search for lower states, in the DFT code (161 atoms): 36 s on one H200.", "HSE06 saddle search and search for lower states, in the DFT code (161 atoms): 38 s on one H200.", "PBEsol relaxation and search for lower states of the perfect supercell, in the DFT code (160 atoms): 114 s on 8 vCPUs (AMD EPYC).", "PBEsol relaxation and search for lower states, in the DFT code (161 atoms): 131 s on 8 vCPUs (AMD EPYC).", "PBEsol saddle search and search for lower states, in the DFT code (161 atoms): 119 s on 8 vCPUs (AMD EPYC)."]}